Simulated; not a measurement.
{"formula": "SrCa3Zn8", "space_group": "P3m1", "property": "relaxed structure and formation energy", "method": {"name": "r²SCAN", "program": "dft", "known_error": "On alloys and other crystals with few anions or none in our tests, it missed measured formation enthalpies by 0.05 eV per atom and volumes by 1.5% on average. Its competing phases and elements may have used any of our builds. Put on one zero, their energies agreed within 0.13 meV per atom in nine of ten, but about one magnetic run in fifty ended in another state."}, "notes": ["A learned potential took the relaxation's first steps, and DFT finished it. No distortion of lower symmetry was looked for, except any that an order of spins or orbitals brings, so the crystal may be unstable against one.", "The hull is built from a list of measured and predicted phases of these elements, in the same method. Most of those were relaxed by a learned potential and then loosely by DFT, which in a few left the potential's cell as it was.", "The states at the Fermi level are averaged over about 0.1 eV.", "A label such as Ca1 counts that element's sites, in the structure's order.", "The formation energy is relative to fcc Sr (ferromagnetic in r²SCAN, unlike the real metal; the moments lower that metal by about 8 meV per Sr atom), fcc Ca and hcp Zn.", "Our list of phases has no other structure of this formula, so none was compared."], "structure": {"cell": {"a": 5.614, "c": 8.852}, "sites": [["Sr", "1a", 0, 0, 0], ["Ca", "1a", 0, 0, 0.3909], ["Ca", "1b", "1/3", "2/3", 0.4993], ["Ca", "1b", "1/3", "2/3", 0.8831], ["Zn", "1c", "2/3", "1/3", 0.4403], ["Zn", "1c", "2/3", "1/3", 0.9434], ["Zn", "3d", 0.5026, 0.4974, 0.1961], ["Zn", "3d", 0.828, 0.172, 0.6891]], "relaxed_in": "r²SCAN", "before_relaxation": {"source": "a calculated one from the Alexandria database", "space_group": "P3m1", "cell": {"a": 5.702, "c": 8.915}, "sites": [["Sr", "1a", 0, 0, 0], ["Ca", "1a", 0, 0, 0.3881], ["Ca", "1b", "1/3", "2/3", 0.4976], ["Ca", "1b", "1/3", "2/3", 0.8791], ["Zn", "1c", "2/3", "1/3", 0.4381], ["Zn", "1c", "2/3", "1/3", 0.94], ["Zn", "3d", 0.4998, 0.5002, 0.1931], ["Zn", "3d", 0.8314, 0.1686, 0.6871]]}}, "values": {"formation_energy_eV_per_atom": -0.262, "energy_above_hull_meV_per_atom": 37, "cohesive_energy_eV_per_atom": 1.91, "band_gap_eV": 0.0, "states_at_fermi_level_per_eV_per_atom": 0.43, "unenhanced_sommerfeld_coefficient_mJ_per_K2_per_mol_of_atoms": 1.01, "density_g_per_cm3": 5.02, "volume_Å3_per_atom": 20.14, "magnetic_order": "none", "dimensions_of_bonding": 3, "is_polar": true, "nearest_neighbours_Å": {"Zn–Zn": 2.69, "Ca–Zn": 3.13, "Sr–Zn": 3.22}, "neighbours": {"Sr": "12 Zn (3 at 3.22, 3 at 3.28 and 6 at 3.30 Å) and 4 Ca (3 at 3.40 and 1 at 3.46 Å)", "Ca1": "12 Zn (3 at 3.13, 3 at 3.27 and 6 at 3.29 Å), 3 Ca at 3.38 Å and 1 Sr at 3.46 Å", "Ca2": "12 Zn (3 at 3.15, 6 at 3.27 and 3 at 3.28 Å) and 4 Ca (3 at 3.38 and 1 at 3.40 Å)", "Ca3": "12 Zn (3 at 3.22 and 9 at 3.29 Å), 1 Ca at 3.40 Å and 3 Sr at 3.40 Å", "Zn1": "6 Zn (3 at 2.69 and 3 at 2.70 Å) and 6 Ca (3 at 3.27 and 3 at 3.28 Å) [icosahedron]", "Zn2": "6 Zn (3 at 2.74 and 3 at 2.75 Å), 3 Sr at 3.28 Å and 3 Ca at 3.29 Å [icosahedron]", "Zn3": "6 Zn at 2.69 to 2.85 Å, 4 Ca (1 at 3.15, 1 at 3.22 and 2 at 3.29 Å) and 2 Sr at 3.30 Å [icosahedron]", "Zn4": "6 Zn at 2.70 to 2.90 Å, 5 Ca (1 at 3.13, 2 at 3.27 and 2 at 3.29 Å) and 1 Sr at 3.22 Å [icosahedron]"}, "lowest_mixture_of_other_formulas": [{"formula": "CaZn2", "space_group": "Imma", "share_of_atoms": 0.75, "formation_energy_eV_per_atom": -0.318, "structure_is_from": "the Materials Project"}, {"formula": "SrZn2", "space_group": "Imma", "share_of_atoms": 0.25, "formation_energy_eV_per_atom": -0.246, "structure_is_from": "the Materials Project"}], "energy_above_that_mixture_meV_per_atom": 37}, "notes_on_the_results": {"notes": ["No lower state came from starting with parallel spins."]}, "run_times": {"relaxation_and_ground_state": ["The learned potential PET-MAD, first guess at the structure, which DFT may not use (12 atoms): 18 s on 4 vCPUs (AMD EPYC).", "r²SCAN single point, 5 runs (12 atoms): from 16 s (196 k-points, light settings) to 36 s (450 k-points) on 4 vCPUs (AMD EPYC), summing to 2.3 min.", "r²SCAN relaxation, 2 runs (12 atoms): 15 s (240 k-points, 6 steps) and 18 s (450 k-points, 4 steps) on 16 vCPUs (AMD EPYC).", "r²SCAN single point with band energies (12 atoms, 240 k-points, bands at 117 k-points): 23 s on 16 vCPUs (AMD EPYC).", "Together these used 25 vCPU-minutes."]}}